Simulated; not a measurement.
{"material": "amorphous Co₄₃Cu₁₄.₂Nb₁₄.₂Ti₁₄.₂Zr₁₄.₂", "nominal_atomic_percent": {"Co": 43.0, "Cu": 14.2, "Nb": 14.2, "Ti": 14.2, "Zr": 14.2}, "how_its_cells_were_made": "The learned potential PET-OMat-S 1.0 cooled 4 melts of about 98 atoms (starting temperature 1900 to 2100 K) at 15 to 17 K/ps, with its pressure corrected to DFT's, to 45% of their starting temperature, and then to 300 K in a few ps. VASP, in r²SCAN at one k-point, with collinear spin from a ferromagnetic start, then relaxed each glass's atoms and volume at 0 K. So fast a quench leaves more disorder than a real glass has, and the composition may really crystallise or unmix.", "cell": "Number 4 of 4. One cell's values scatter about the glass's.", "atoms_in_the_cell": {"Co": 42, "Cu": 14, "Nb": 14, "Ti": 14, "Zr": 14}, "structure": {"method": "A learned potential's quench, relaxed in r²SCAN by VASP.", "cubic_cell_side_angstrom": 11.19, "positions_angstrom": {"Co": [[6.75, 6.08, 10.36], [6.31, 1.28, 6.51], [0.39, 7.51, 0.97], [4.63, 2.06, 11.06], [2.67, 10.03, 9.69], [1.13, 3.68, 4.54], [2.7, 8.02, 1.56], [7.48, 9.42, 9.36], [4.11, 5.95, 2.46], [1.32, 7.09, 7.94], [2.07, 11.17, 7.7], [4.7, 7.02, 0.36], [7.62, 7.49, 6.64], [2.99, 10.1, 2.47], [9.79, 8.53, 10.38], [1.52, 2.0, 6.08], [3.57, 3.08, 4.82], [9.01, 0.58, 1.11], [0.17, 3.91, 10.37], [0.76, 0.34, 9.78], [2.11, 4.99, 9.34], [9.21, 3.12, 1.22], [7.74, 7.6, 2.57], [0.46, 9.26, 6.39], [6.08, 5.88, 7.42], [2.11, 10.87, 5.32], [8.62, 6.83, 4.67], [11.11, 0.24, 4.76], [10.31, 2.73, 6.22], [9.32, 9.51, 7.78], [3.51, 3.76, 7.26], [8.77, 0.61, 6.04], [5.98, 4.18, 3.79], [7.82, 0.43, 8.49], [10.19, 7.14, 2.88], [7.76, 2.71, 4.98], [9.2, 0.11, 3.42], [2.34, 4.07, 2.67], [0.11, 11.18, 2.34], [7.1, 0.15, 4.45], [9.13, 6.7, 0.71], [5.37, 1.79, 4.34]], "Cu": [[7.14, 10.18, 2.33], [1.54, 7.01, 5.57], [7.23, 4.33, 8.8], [4.97, 0.43, 2.09], [4.49, 9.49, 0.16], [8.5, 2.16, 10.21], [6.79, 8.76, 4.44], [9.73, 4.59, 8.34], [1.61, 6.43, 3.11], [3.5, 7.86, 4.17], [5.16, 7.89, 6.12], [10.62, 2.28, 8.86], [2.4, 5.76, 0.7], [6.66, 3.45, 0.06]], "Nb": [[0.02, 6.38, 9.94], [9.54, 9.25, 1.67], [5.65, 2.24, 8.86], [6.44, 5.7, 1.55], [8.47, 4.87, 2.97], [2.99, 0.42, 0.36], [2.33, 3.21, 0.41], [0.87, 9.82, 0.48], [3.59, 6.18, 7.45], [0.02, 1.69, 0.5], [2.65, 7.64, 10.14], [4.75, 11.01, 8.79], [8.39, 4.92, 6.09], [8.38, 6.97, 8.92]], "Ti": [[3.87, 1.29, 6.46], [10.32, 7.25, 6.93], [4.51, 3.24, 2.16], [3.35, 5.28, 4.72], [9.59, 10.91, 10.09], [5.24, 8.37, 2.33], [10.85, 0.35, 7.23], [8.89, 4.73, 10.8], [5.72, 3.7, 6.24], [0.39, 9.21, 8.84], [7.2, 8.31, 0.19], [6.15, 6.29, 4.51], [10.78, 5.51, 4.58], [8.32, 2.48, 7.51]], "Zr": [[0.95, 9.01, 3.67], [0.9, 4.51, 7.13], [10.16, 2.53, 3.64], [9.34, 9.33, 5.02], [7.21, 2.02, 2.4], [2.98, 9.06, 7.03], [11.17, 4.86, 1.62], [2.19, 1.36, 3.25], [6.8, 9.98, 6.84], [4.53, 4.83, 10.04], [2.41, 2.17, 8.92], [5.37, 8.02, 9.04], [4.6, 10.44, 4.49], [6.69, 0.19, 11.03]]}}, "density": {"method": "The volume that VASP's r²SCAN gave after the learned potential's quench.", "known_error": "Against 31 measured amorphous metals it was 3% high on average, and its root-mean-square error in a change was 9%.", "g_per_cm3": 7.84}}